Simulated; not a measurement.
{"fragment": "HCO", "formula": "CHO", "covered_by": "Br*, 7 in the cell, or 6.2 a nm²", "face": "Mo(110)", "about": "Part of a network of reactions for the thermal atomic layer deposition of Mo on itself. The slab was cut from the crystal at rev-vdW-DF2's lattice (a = 3.149 Å), and is 6.7 Å thick, with its lowest 50% of atoms held. In rev-vdW-DF2's tests of this slab with Cl, CO and an adatom, a finer k-mesh than the energies' moved an energy of adsorption by up to 0.03 eV (1.5%), a wider cell (where the site was the same) by 0.02 eV (0.8%), and more held layers by 0.02 eV (0.9%), where the percentages are of those energies' mean size. ", "method": "Plane-wave PAW DFT in our DFT code. rev-vdW-DF2 made the structures and vibrations, from starts that learned potentials proposed, and r²SCAN+rVV10, optB88-vdW and RPBE are single points on those structures. optB88-vdW is close kin to rev-vdW-DF2, so their agreement shows little. RPBE has no dispersion, so it binds large fragments too weakly, to the slab and to each other. A star marks what is adsorbed. Energies are electronic, with no zero-point energy unless they say so. PET-MAD ran with D3 dispersion. The slab is Mo64, with its lowest 32 atoms held, in a cell of 1.12 nm² by 22.5 Å, with a dipole correction. Its k-mesh is 2×2 shifted for structures and 3×3 for energies, which are extrapolated from a Gaussian smearing of 0.2 eV. Each energy had a search for lower electronic states. rev-vdW-DF2's also tested for a magnet, and the other methods have spin only where it found one. In a bond or a structure the slab's atoms are marked (s) and the layer's (l), and z is from the slab's highest atom under the layer alone. Atoms count as bonded within 1.22 times the sum of their covalent radii plus 0.1 Å, and hollows of different stacking aren't told apart. Wavenumbers are with the slab held still, so by the reduced mass the stretch of a bond to one of its atoms is too low, by up to about half where that atom is much the lighter. The layer is held still too, so the stretch of a heavy atom's bond to one of its light atoms can be several times too low. The layer's copies are spectators, and whatever the equation names is added to them. Every structure has that same count, which stay whole on the slab but are arranged anew, and its energy is taken against the layer alone, as its own search arranged it, which needn't be the lowest way. What is added can squeeze the spectators into the rest of a small cell, which can cost more than on a wide face at this coverage. Only a metal atom that is added, bare or in a complex, may bond to spectators, and not if one of its ligands is their like. Any other bond to one counts as another species, and so as another step. Whether such a layer would form, or last at a process's temperature, isn't tested here.", "the_layer_alone_in_rev-vdW-DF2": {"copies_by_their_bonds": {"Br to 3 Mo": 6, "Br to 4 Mo": 1}}, "known_errors": ["Against 9 binding energies of H, O and small molecules on Ru, Rh and Ir, derived from measurements, the mean absolute error was 0.33 eV (29% of the mean size) in rev-vdW-DF2, 0.49 (43%) in r²SCAN+rVV10, 0.33 (29%) in optB88-vdW and 0.29 (25%) in RPBE. In rev-vdW-DF2, all of them were too strong. RPBE's error is mostly that of NH₃ and two alkanes, which it binds too weakly or not at all. In rev-vdW-DF2, 7 differences between them of over 0.2 eV (0.61 on average) were 25% off, and 100% had the right sign. So rev-vdW-DF2 missed our pass mark (0.2 eV and 25%, with differences under 50% off and 85% right in sign). Trends between faces are barely tested. No measured case had a halogen, a precursor or a large ligand, or was on Mo or a compound.", "That check is of clean faces. Among spectators only two values were checked, water's binding among O on Ru and CO's barrier to burning among O on Rh (with 0.44 of a layer, against the measured 0.5), and the mean absolute error was 0.18 eV (20% of the mean size) in rev-vdW-DF2, 0.33 (37%) in r²SCAN+rVV10, 0.18 (21%) in optB88-vdW and 0.27 (30%) in RPBE. These are too few for a pass.", "A lower arrangement may exist. A fragment that is no step's reactant has seldom had such a start.", "Of 161 random states and tops on covered faces, a search twice as long from another seed found one lower by over 0.1 eV for 29 (18%), by 1.12 eV at most, and only a higher one for 25. It found one for 1 of the 2 that had none.", "In 14 random cases with no spin in the narrower cells, VASP's r²SCAN+rVV10 gave the saddles' heights over their two ends within 0.008 eV of this program's on average (1.0% of their mean size), and 0.04 eV at worst."], "search": "The learned potential PET-MAD relaxed 72 starts, and then 32 changes to the lowest. Some were set aside, as it bonded to a spectator (8 starts); it broke up (5 starts). Another learned potential relaxed the lowest again. DFT relaxed 5 of the proposed structures.", "reaction": "CH4(g) + H2O(g) → HCO* + 2.5 H2(g)", "its_energy_eV": {"covered": {"rev-vdW-DF2": 0.56, "r²SCAN+rVV10": 0.57, "optB88-vdW": 0.53, "RPBE": 1.51, "range": "0.98 eV, 124% of their mean size (0.04 eV without RPBE)", "signs": "agree"}, "clean": {"rev-vdW-DF2": 0.19, "r²SCAN+rVV10": 0.25, "optB88-vdW": 0.16, "RPBE": 0.96}}, "rise_from_the_clean_face_eV": {"rev-vdW-DF2": 0.37, "r²SCAN+rVV10": 0.32, "optB88-vdW": 0.38, "RPBE": 0.55, "range": "0.23 eV, 57% of their mean size (0.06 eV without RPBE)", "signs": "agree"}, "in_rev-vdW-DF2": {"bonded": "C to 3 Mo; O to 3 Mo", "bonded_on_the_clean_face": "C to 3 Mo; O to 2 Mo", "bonds_to_the_slab_Å": {"C1–Mo(s)": [2.13, 2.31, 2.31], "O3–Mo(s)": [2.13, 2.26, 2.27]}, "own_bonds_Å": {"C1–H2": 1.1, "C1–O3": 1.41}, "bader_charge_e": -1.18, "bader_charges_e": {"C1": -0.14, "H2": 0.06, "O3": -1.09}, "work_function_eV": {"the_layer_alone": 4.38, "with_it": 4.38}, "wavenumbers_cm-1": "207 271 273 342 505 741 906 1189 2932", "to_the_nearest_spectators_Å": ["O3–Br(l) 3.16", "O3–Br(l) 3.27", "O3–Br(l) 3.27"], "structure_Å": "C1 0.00 0.00 1.36; H2 -0.25 0.18 2.42; O3 1.15 -0.81 1.27; Mo(s) -0.42 -1.78 -0.05; Mo(s) -1.21 0.85 -0.18; Mo(s) 1.54 0.98 -0.05; Mo(s) 2.43 -1.72 -0.17; Br(l) 3.64 -2.58 2.06; Br(l) -0.46 -3.56 2.05; Br(l) 3.20 1.62 2.05"}, "run_times": ["a search for a fragment's layers with the learned potential PET-MAD (78 atoms): 1,186 s on 16 vCPUs (AMD EPYC).", "anneals by molecular dynamics, and relaxations with a learned potential, and not DFT (71 atoms): 87 s on one shared H100.", "relaxations with a learned potential, and not DFT, 2 runs (71 to 74 atoms): 1 s each on one shared H100.", "rev-vdW-DF2 relaxation of a slab in our DFT code, 9 runs (71 to 74 atoms): 37 to 176 s each on 16 vCPUs (AMD EPYC, Intel Xeon).", "rev-vdW-DF2 single point on a slab in our DFT code, with a search for lower electronic states, 4 runs (71 to 74 atoms): 21 to 416 s each on 16 vCPUs (AMD EPYC, Intel Xeon).", "a search for a fragment's poses with the learned potential PET-MAD (67 atoms): 72 s on 16 vCPUs (AMD EPYC).", "a search for a fragment's poses among spectators with the learned potential PET-MAD (74 atoms): 215 s on 16 vCPUs (Intel Xeon).", "r²SCAN+rVV10 single point on a slab in our DFT code, with a search for lower electronic states, 2 runs (71 to 74 atoms): 138 to 260 s each on 16 vCPUs (AMD EPYC, Intel Xeon).", "optB88-vdW single point on a slab in our DFT code, with a search for lower electronic states, 2 runs (71 to 74 atoms): 43 to 71 s each on 16 vCPUs (AMD EPYC, Intel Xeon).", "RPBE single point on a slab in our DFT code, with a search for lower electronic states, 2 runs (71 to 74 atoms): 32 to 44 s each on 16 vCPUs (AMD EPYC).", "rev-vdW-DF2 force constants of an adsorbate by finite differences in our DFT code (74 atoms): 363 s on 16 vCPUs (Intel Xeon)."]}